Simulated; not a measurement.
{"defect": "Ga in place of As (an antisite)", "place": "9.6 Å into the In₀.₅Ga₀.₅As from interface 2, the (001) interface of InP under In₀.₅Ga₀.₅As", "stack": "In₀.₅Ga₀.₅As on InP(001)", "series": ["Ga on the As site of In₀.₅Ga₀.₅As in a stack of In₀.₅Ga₀.₅As on InP(001), by its depth at interface 1, the (001) interface of In₀.₅Ga₀.₅As under InP"], "model": "The clean cell has 192 atoms and is 11.8 × 11.8 Å in the plane. It repeats 19 Å of In₀.₅Ga₀.₅As and 16 Å of InP, with no vacuum. The cell is a coherent (001) superlattice of 19 Å of In₀.₅Ga₀.₅As and 16 Å of InP, with InP's r²SCAN lattice constant in the plane (a = 5.907 Å). The In₀.₅Ga₀.₅As is stretched by 0.3%. An alloy is ordered, so that each site's four neighbours have their sublattice's mean composition, and its band edges differ somewhat from a random one's. Both interfaces have In–As bonds. It was built from the ideal lattices, and r²SCAN relaxed its atoms and its period.", "method": "Plane-wave PAW DFT in our DFT code, with waves that fade out about a cutoff of 510 eV and end at 561, the one k-point (¼, ¼, ¼) and 0.01 eV of Gaussian smearing. The meta-GGA r²SCAN and the screened hybrid HSE06 each relaxed all the atoms, at a fixed lattice. The learned potential PET-MAD, which knows no charge, relaxed 46 starts near this site and proposed 10 forms. Rough neutral single points, and then the relaxed states' orbitals, suggested which charges could be stable with the Fermi level between about -0.2 and 1.2 eV on HSE06's scale below. No charge past ±4 was tried, nor past ±2 in a cell that differs from the clean one only by an O atom or an added H. r²SCAN relaxed the likeliest forms, and some that were built by rule, with the charge +4, +3, +2, +1, 0, −1 or −2. In each charge that it held, it also relaxed any new form among the lowest two that another learned potential found from those forms and 32 or more distortions. That search had two rounds, whose starts and forms are counted together, repeats included. The second had more and other distortions, and handed up to twice as many forms to r²SCAN. HSE06 relaxed the lowest of them and further starts, with the charge 0, −1 or −2. Each charge's lowest state was then solved again, in every functional, with a free spin and a search for lower electronic states. A charge counts only if it stays at the defect. Its periodic images are removed by this study's own solution of Komsa and Pasquarello's model, with a Gaussian charge and a fitted dipole between layers of calculated permittivity, lined up at the far atoms. As a check, HSE06 relaxed each state again in a cell of twice the area, without that search. A layer's band edges are calculated apart, in the same functional on a k-mesh, and lined up by the potential at its inner atoms. They are the bulk material's, and lack a thin layer's confinement, though a monolayer's are those of the lone sheet. A crystal's have r²SCAN's shift from spin–orbit coupling, which nothing else has, and a glass's lie in the tails of its bands. No energy has vibrations or temperature.", "known_errors": "Against 10 measured levels of dangling bonds at Si and SiC under SiO₂, HSE06 was 0.58 eV off on average (28% of the gap). That failed our check, as it did no better between like cases than predicting no change. On Si its +1/0 levels were on average 0.31 eV too low (28%), and its 0/−1 levels 0.13 eV too high (12%). On SiC those of a C adatom over a second-layer C, which may not be the measured centre, were 2.01 eV too high (62%). Against 46 measured levels of main-group defects in bulk crystals, placed in the middle of such stacks' channels, HSE06 gave a value for 43, and was 0.13 eV off on average (7% of the gap). That missed our marks, but beat predicting no change between like cases. Against 24 measured levels of transition metals placed likewise, HSE06 was 0.18 eV off on average (13% of the gap). That passed our check. Against 7 measured valence offsets of heterojunctions, HSE06 was 0.12 eV off on average (23% of their size). That missed our marks, but beat predicting no change between like cases. HSE06's isotropic hyperfine couplings were a median of 22% from 9 measured ones. That missed our marks, but beat predicting no change between like cases. This stack's HSE06 barrier for holes from In₀.₅Ga₀.₅As into InP, as a mean over its interfaces, is 0.11 eV (33%) over the median of 3 laboratories' measurements. A 4×4 k-mesh moved r²SCAN's formation energies of seven defects by up to 0.03 eV (about 1%) in a stack on Si that is 12 Å wide, and a Si vacancy's by 0.18 eV (about 5%) in one of 11 Å. The search for forms had one round unless the method says two, and it can miss a lower one, above all in a glass. After one round, a harder search put some charge over 0.1 eV lower in r²SCAN in 18 of 70 random defects, by 0.55 eV on average (19% of those formation energies) and up to 1.3. After two, a third round did so in 8 of 50 others, by 0.47 eV on average (23% of those formation energies) and up to 1.0. A state with fewer than two unpaired electrons had our DFT code's light search for lower electronic states, and its standard one lowered none of 180 such states. In 139 defects, VASP's r²SCAN levels on the same structures differed by 0.02 eV on average (0.8% of the first layer's HSE06 gap).", "notes": ["At a level outside the gap of In₀.₅Ga₀.₅As, one of the two charges would in time give its carrier to those bands. It stays at the defect here, since this thin cell's gap is wider or its own atoms hold it."], "conventions": "Edges, levels and orbitals count from each functional's own valence edge of In₀.₅Ga₀.₅As, where that layer comes nearest to the defect. A formation energy has the Fermi level there, and exchanges atoms with α-Ga and grey As. A solid element has its r²SCAN structure, with rVV10 for As, a dense k-mesh, and no spin unless it's Cr, Mn, Fe, Co or Ni. A hybrid's energy for a metal is a doubtful zero, as the program often warned there of an unstable state, and its search lowered Co and Ni by 0.1 to 0.3 eV an atom. Atoms keep their numbers in the clean stack. The near atoms' places count from the defect's centre, with z across the layers. Each is at its periodic image nearest that, so a bond may cross the cell's edge. An IAO charge is an atom's charge in our DFT code's intrinsic atomic orbitals. A distortion includes any shift of whole layers against each other, which so small a cell can exaggerate.", "the_site_in_the_clean_stack_in_HSE06": {"atoms": [{"atom": "As56", "bonds_angstrom": ["Ga 2.488", "Ga 2.488", "In 2.621", "In 2.622"], "bond_angles_degrees": [105.2, 108.8, 109.6, 109.6, 109.6, 113.6], "iao_charge": -0.17}]}, "band_edges_eV": {"HSE06": {"In₀.₅Ga₀.₅As": {"valence": 0.0, "conduction": 0.51}, "InP": {"valence": -0.46, "conduction": 0.86}}, "HISS": {"In₀.₅Ga₀.₅As": {"valence": 0.0, "conduction": 0.83}, "InP": {"valence": -0.5, "conduction": 1.2}}, "TASK": {"In₀.₅Ga₀.₅As": {"valence": 0.0, "conduction": 0.82}, "InP": {"valence": -0.47, "conduction": 1.32}}, "r²SCAN": {"In₀.₅Ga₀.₅As": {"valence": 0.0, "conduction": 0.19}, "InP": {"valence": -0.42, "conduction": 0.58}}, "G₀W₀ from HSE06, in the bulk crystal, on HSE06's scale, with no like correction to the defect's levels": {"known_error": "G₀W₀'s edges aren't shown to be better than the hybrids'. It has no vertex terms or vibrations, its gap of Si is 1.41 eV, or 26% over the 1.12 measured at room temperature, and a start from r²SCAN made seven crystals' gaps 6 to 15% narrower.", "In₀.₅Ga₀.₅As": {"valence": -0.54, "conduction": 0.13}, "InP": {"valence": -1.03, "conduction": 0.44}}}, "lowest held charges as the Fermi level rises through the gap of In₀.₅Ga₀.₅As": {"HSE06": ["0", "−1"], "HISS": ["0", "−1"], "TASK": ["0", "−1", "−2"], "r²SCAN": ["0"]}, "charge_transition_levels": [{"charges": "0/−1", "eV": {"HSE06": 0.46, "HISS": 0.55, "TASK": 0.35, "r²SCAN": 0.24}, "against In₀.₅Ga₀.₅As": {"in the gap": ["HSE06", "HISS", "TASK"], "over the conduction edge": ["r²SCAN"]}, "in_HSE06": {"both_charges_can_be_the_lowest": true, "mass_weighted_distortion_angstrom_root_u": 5.3, "from the edges of In₀.₅Ga₀.₅As, eV": {"over_valence": 0.46, "under_conduction": 0.05}, "from the edges of InP, eV": {"over_valence": 0.93, "under_conduction": 0.4}, "at the fixed atoms of charge 0": {"vertical_level_eV": 0.72, "relaxation_energy_eV": 0.26}, "at the fixed atoms of charge −1": {"vertical_level_eV": 0.24, "relaxation_energy_eV": 0.22}, "eV in a cell of twice the area": 0.46}}, {"charges": "−1/−2", "eV": {"HSE06": 0.77, "HISS": 0.93, "TASK": 0.75, "r²SCAN": 0.57}, "against In₀.₅Ga₀.₅As": {"over the conduction edge": ["HSE06", "HISS", "r²SCAN"], "in the gap": ["TASK"]}, "in_HSE06": {"both_charges_can_be_the_lowest": true, "mass_weighted_distortion_angstrom_root_u": 4.2, "from the edges of In₀.₅Ga₀.₅As, eV": {"over_valence": 0.77, "under_conduction": -0.25}, "from the edges of InP, eV": {"over_valence": 1.23, "under_conduction": 0.09}, "at the fixed atoms of charge −1": {"vertical_level_eV": 0.99, "relaxation_energy_eV": 0.23}, "at the fixed atoms of charge −2": {"vertical_level_eV": 0.55, "relaxation_energy_eV": 0.22}, "eV in a cell of twice the area": 0.75}}], "U = E(q+1) + E(q−1) − 2E(q), in eV, by q": {"−1": {"HSE06": 0.3, "HISS": 0.37, "TASK": 0.4, "r²SCAN": 0.33}}, "charge_states": [{"charge": "0", "formation_energy_eV": {"HSE06": 2.2, "HISS": 2.42, "r²SCAN": 2.06}, "in_HSE06": {"net_spin_moment_mu_B": 0, "atoms": [{"atom": "Ga193", "bonds_angstrom": {"Ga48": 2.423, "Ga63": 2.423, "In41": 2.696, "In58": 2.881}, "bond_angles_degrees": [82.6, 108.1, 108.7, 110.5, 111.3, 126.7], "iao_charge": -0.17}], "new_bonds_angstrom": {"In41–Ga193": 2.7, "Ga48–Ga193": 2.42, "In58–Ga193": 2.88, "Ga63–Ga193": 2.42}, "largest_move_of_a_host_atom_angstrom": {"within 5 Å": 0.36, "beyond": 0.17}, "localised_orbitals": [{"eV": 0.73, "spin": "both", "filling": 0.0, "share_on_the_near_atoms": 0.66, "largest_shares": {"Ga193": 0.21, "In58": 0.15, "In41": 0.07, "As72": 0.07}}], "included_correction_for_periodic_images_eV": 0.0, "near_atoms_angstrom": {"Ga193": [0.0, 0.0, 0.0], "Ga48": [-1.08, -1.57, -1.5], "Ga63": [-1.09, 1.49, 1.57], "In41": [2.06, 1.22, -1.24], "In58": [2.13, -1.36, 1.39], "As36": [-2.46, -0.07, -2.94], "As51": [-2.46, 2.96, 0.06], "As52": [-2.48, -2.99, -0.02], "As39": [0.35, 2.75, -2.75], "As68": [-2.52, 0.06, 3.01], "As72": [0.31, -2.78, 2.79], "As71": [0.27, 2.99, 2.99], "As40": [0.29, -3.03, -2.96], "In43": [-3.99, 1.45, -1.44], "In60": [-4.0, -1.47, 1.49], "As49": [3.52, 2.97, 0.04], "As34": [3.54, -0.07, -2.96]}}, "change of HSE06's formation energy in a cell of twice the area, eV": 0.04}, {"charge": "−1", "formation_energy_eV": {"HSE06": 2.67, "HISS": 2.97, "r²SCAN": 2.3}, "in_HSE06": {"net_spin_moment_mu_B": 1, "atoms": [{"atom": "Ga193", "bonds_angstrom": {"Ga48": 2.415, "Ga63": 2.416, "In41": 2.592, "In58": 2.689}, "bond_angles_degrees": [94.8, 108.6, 108.6, 110.5, 111.2, 120.1], "iao_charge": -0.33}], "new_bonds_angstrom": {"In41–Ga193": 2.59, "Ga48–Ga193": 2.42, "In58–Ga193": 2.69, "Ga63–Ga193": 2.42}, "largest_move_of_a_host_atom_angstrom": {"within 5 Å": 0.19, "beyond": 0.06}, "hirshfeld_spins": {"Ga193": 0.23, "In58": 0.2, "As72": 0.07, "In41": 0.07}, "hyperfine_couplings_MHz": [{"atom": "In58", "isotope": "In-115", "isotropic": 970.8, "principal_values": [872.0, 877.0, 1163.6]}, {"atom": "In41", "isotope": "In-115", "isotropic": 472.4, "principal_values": [440.0, 450.2, 527.0]}, {"atom": "As72", "isotope": "As-75", "isotropic": 110.3, "principal_values": [83.0, 85.9, 162.0]}, {"atom": "Ga193", "isotope": "Ga-69", "isotropic": -2.4, "principal_values": [-78.7, -78.4, 150.0]}], "localised_orbitals": [{"eV": 0.11, "spin": "down", "filling": 1.0, "share_on_the_near_atoms": 0.63, "largest_shares": {"Ga193": 0.15, "Ga63": 0.09, "In41": 0.09, "As68": 0.06}}, {"eV": 0.25, "spin": "up", "filling": 1.0, "share_on_the_near_atoms": 0.68, "largest_shares": {"Ga193": 0.18, "In58": 0.13, "As39": 0.07, "As72": 0.07}}, {"eV": 0.99, "spin": "down", "filling": 0.0, "share_on_the_near_atoms": 0.72, "largest_shares": {"Ga193": 0.21, "In58": 0.18, "As72": 0.07, "In41": 0.06}}], "included_correction_for_periodic_images_eV": 0.02, "near_atoms_angstrom": {"Ga193": [0.18, 0.0, 0.01], "Ga48": [-1.02, -1.51, -1.45], "Ga63": [-1.04, 1.44, 1.52], "In41": [1.96, 1.33, -1.33], "In58": [1.97, -1.41, 1.43], "As36": [-2.43, -0.05, -2.93], "As51": [-2.43, 2.96, 0.05], "As52": [-2.44, -2.98, -0.01], "As68": [-2.48, 0.04, 3.0], "As39": [0.35, 2.87, -2.86], "As72": [0.31, -2.91, 2.9], "As40": [0.3, -3.01, -2.95], "As71": [0.28, 2.97, 2.99], "In43": [-3.98, 1.46, -1.44], "In60": [-3.99, -1.48, 1.49], "As49": [3.51, 2.96, 0.01], "As34": [3.53, -0.02, -2.95]}}, "change of HSE06's formation energy in a cell of twice the area, eV": 0.04}, {"charge": "−2", "formation_energy_eV": {"HSE06": 3.44, "HISS": 3.9, "r²SCAN": 2.87}, "in_HSE06": {"net_spin_moment_mu_B": 0, "atoms": [{"atom": "Ga193", "bonds_angstrom": {"Ga63": 2.395, "Ga48": 2.4, "In58": 2.532, "In41": 2.541}, "bond_angles_degrees": [103.1, 108.1, 108.1, 109.6, 111.1, 116.0], "iao_charge": -0.46}], "new_bonds_angstrom": {"In41–Ga193": 2.54, "Ga48–Ga193": 2.4, "In58–Ga193": 2.53, "Ga63–Ga193": 2.39}, "largest_move_of_a_host_atom_angstrom": {"within 5 Å": 0.12, "beyond": 0.04}, "localised_orbitals": [{"eV": 0.36, "spin": "both", "filling": 1.0, "share_on_the_near_atoms": 0.67, "largest_shares": {"Ga193": 0.17, "In41": 0.1, "Ga63": 0.1, "As68": 0.06}}, {"eV": 0.58, "spin": "both", "filling": 1.0, "share_on_the_near_atoms": 0.72, "largest_shares": {"Ga193": 0.19, "In58": 0.16, "As72": 0.07, "As39": 0.06}}], "included_correction_for_periodic_images_eV": 0.1, "near_atoms_angstrom": {"Ga193": [0.27, -0.02, 0.04], "Ga48": [-0.99, -1.44, -1.43], "Ga63": [-1.01, 1.45, 1.43], "In41": [1.83, 1.39, -1.37], "In58": [1.85, -1.43, 1.43], "As52": [-2.41, -2.96, 0.0], "As36": [-2.44, -0.02, -2.94], "As68": [-2.43, 0.03, 2.98], "As51": [-2.43, 2.99, 0.03], "As39": [0.33, 2.96, -2.92], "As40": [0.3, -2.98, -2.94], "As71": [0.29, 2.95, 2.97], "As72": [0.34, -2.99, 2.97], "In43": [-3.98, 1.48, -1.44], "In60": [-3.98, -1.48, 1.49], "As34": [3.5, 0.02, -2.92], "As49": [3.49, 2.94, -0.01]}}, "change of HSE06's formation energy in a cell of twice the area, eV": 0.02}], "charges_tried_and_not_held": {"r²SCAN": {"+4": "a hole lay in the stack's own filled states, wholly or in part", "+3": "a hole lay in the stack's own filled states, wholly or in part", "+2": "a hole lay in the stack's own filled states, wholly or in part", "+1": "a hole lay in the stack's own filled states, wholly or in part"}}, "agreement_of_the_functionals": {"formation_energies_of_one_sign": "3 of 3"}, "run_times": ["r²SCAN relaxation in our DFT code, 16 runs (192 atoms): 85 to 1,339 s each on 16 vCPUs (AMD EPYC, Intel Xeon).", "search of the defect's forms with the learned potential PET-MAD, 2 runs (192 atoms): 65 to 117 s each on 16 vCPUs (AMD EPYC, Intel Xeon).", "r²SCAN single point with a search for lower states in our DFT code, 4 runs (192 atoms): 127 to 262 s each on 32 vCPUs (AMD EPYC).", "r²SCAN rough single points on the proposed forms in our DFT code, 4 runs (192 atoms): 40 to 691 s each on 16 vCPUs (AMD EPYC, Intel Xeon).", "r²SCAN relaxation in our DFT code, 10 runs (192 atoms): 226 to 840 s each on 32 vCPUs (AMD EPYC, Intel Xeon).", "relaxations with a learned potential, and not DFT, 6 runs (192 atoms): 4 to 8 s each on one shared H100.", "HSE06 relaxation in our DFT code, 4 runs (192 atoms): 293 to 773 s each on 32 vCPUs (AMD EPYC, AMD EPYC 9755).", "HSE06 single point with a search for lower states in our DFT code (192 atoms): 58 s on one H200.", "HSE06 single point with a search for lower states in our DFT code, 7 runs (192 atoms): 60 to 89 s each on one H100.", "HISS single point with a search for lower states in our DFT code, 4 runs (192 atoms): 75 to 92 s each on one H100.", "TASK single point with a search for lower states in our DFT code, 3 runs (192 atoms): 16 to 22 s each on one H100.", "TASK single point with a search for lower states in our DFT code (192 atoms): 143 s on 32 vCPUs (AMD EPYC).", "HSE06 relaxation in our DFT code, 4 runs (384 atoms): 60 to 150 s each on one H100."]}